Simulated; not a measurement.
{"formula": "VNi8B2", "space_group": "C2/m", "property": "electric field gradients and quadrupole couplings", "method": {"name": "r²SCAN", "program": "our DFT code", "known_error": "In our tests on 74 crystals, 83 quadrupole couplings of various elements lay typically 10% from the measured ones, and within 25% four times in five, though small ones can be far off."}, "notes": ["The gradients are for atoms at rest. Vzz is the tensor's principal value of largest size. A coupling is the size of eQVzz/h, for the isotope's tabulated quadrupole moment Q (Stone, IAEA, INDC(NDS)-0833, 2021). A site's number counts its element's sites in the structure's order."], "caution": "Some of these results are doubtful; see the notes after them.", "structure": {"cell": {"a": 6.357, "b": 9.31, "c": 3.794, "beta": 104.31}, "sites": [["V", "2a", 0, 0, 0], ["Ni", "4g", 0, 0.2507, 0], ["Ni", "4i", 0.388, 0, 0.1972], ["Ni", "8j", 0.196, 0.1304, 0.5843], ["B", "4h", 0, 0.3191, 0.5]], "relaxed_in": "r²SCAN", "starting_structure": "a calculated one from the Alexandria database"}, "values": {"sites": {"V": {"Vzz_1e21_V_per_m2": -0.65, "asymmetry": 0.61, "isotope": "51V", "quadrupole_coupling_size_MHz": 0.816, "highest_NQR_line_MHz": 0.168}, "Ni1": {"Vzz_1e21_V_per_m2": 3.68, "asymmetry": 0.83, "isotope": "61Ni", "quadrupole_coupling_size_MHz": 14.4, "highest_NQR_line_MHz": 8.01}, "Ni2": {"Vzz_1e21_V_per_m2": 3.94, "asymmetry": 0.6, "isotope": "61Ni", "quadrupole_coupling_size_MHz": 15.4, "highest_NQR_line_MHz": 8.18}, "Ni3": {"Vzz_1e21_V_per_m2": 1.6, "asymmetry": 0.77, "isotope": "61Ni", "quadrupole_coupling_size_MHz": 6.27, "highest_NQR_line_MHz": 3.43}, "B": {"Vzz_1e21_V_per_m2": 0.35, "asymmetry": 0.59, "Vzz_axis": "at 77° to its shortest bond (to Ni)", "isotope": "11B", "quadrupole_coupling_size_MHz": 0.346, "highest_NQR_line_MHz": 0.183}}}, "ground_state": {"method": "r²SCAN", "program": "our DFT code", "energy_above_hull_meV_per_atom": 85, "magnetic_order": "none"}, "notes_on_the_results": {"notes": ["By Löwdin's projections, B's p orbital along the axis of Vzz holds 0.95 electrons, and the two across it 1.00 each on average. These counts move charge from anions to cations, so they compare only between sites with like neighbours, and to about 0.03 electron. In our tests an imbalance of under 0.2 electron followed the gradient poorly.", "The gradient at Ni1, Ni2 and Ni3 is less sure than the known error says. In our repeats of gradients over 0.3 × 10²¹ V/m² that passed our other checks, our DFT code's and VASP's sizes differed by over a quarter at 17 of 48 sites of Ni and 12 of 44 of Ir, against 4% of all others.", "At V, Ni1, Ni2 and Ni3, a coarser mesh of k-points may change the gradient by up to a quarter, or by 0.04 × 10²¹ V/m² where it is small.", "Where the asymmetry is near 1, Vzz's sign and axis say little."]}, "run_times": {"this_property": ["Our DFT code, r²SCAN single point with electric field gradients, 2 runs (11 atoms): 16 s (896 k-points) and 42 s (1,815 k-points) on 16 vCPUs (AMD EPYC).", "Our DFT code, r²SCAN single point (11 atoms, 896 k-points): 24 s on 16 vCPUs (AMD EPYC).", "Together these used 22 vCPU-minutes."]}}